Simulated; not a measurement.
{"formula": "Cs2LiPa2Se6", "space_group": "C2/m", "property": "relaxed structure and formation energy", "method": {"name": "r²SCAN+rVV10", "program": "dft", "known_error": "On compounds of Pa to Cm in our tests, with or without rVV10, it missed over 50 measured formation enthalpies by 0.07 to 0.08 eV per atom and 147 volumes by 2.2% on average. Its competing phases and elements may have used any of our builds. Put on one zero, their energies agreed within 0.13 meV per atom in nine of ten, but about one magnetic run in fifty ended in another state."}, "notes": ["A learned potential took the relaxation's first steps, and DFT finished it. No distortion of lower symmetry was looked for, except any that an order of spins or orbitals brings, so the crystal may be unstable against one.", "The values with spin–orbit coupling rest on a further run, with no atom moved and the spins started along c. All the others leave it out. With Pa to Cm we haven't tested the coupling's effect on the formation energy against measurement, and it can differ much between functionals and between programs.", "The hull is built from a list of measured and predicted phases of these elements, in the same method. Most of those were relaxed by a learned potential and then loosely by DFT, which in a few left the potential's cell as it was.", "In our tests the cohesive energies of Th to Cm missed by up to 1 eV per atom.", "A label such as Se1 counts that element's sites, in the structure's order.", "The formation energy is relative to bcc Cs, bcc Li, tetragonal Pa and trigonal Se.", "Our list of phases has no other structure of this formula, so none was compared.", "Few compounds of Pa have been made, so a missing competing phase is likelier than usual.", "A partly filled 5f shell has several states in r²SCAN, and a calculation can end in one that is up to 0.1 eV per atom above the lowest, with another gap and another ranking of the magnetic orders.", "The moments on protactinium are the spins alone, without the orbital moment, which opposes the spin and is usually as large or larger. The real moments on protactinium, and their order, may be quite different, or they may vanish.", "Protactinium has no stable isotope, so this crystal is radioactive.", "Its two gaps alone don't show whether spin–orbit coupling has inverted the bands.", "With spin–orbit coupling a gap in r²SCAN+rVV10 is usually too narrow, unless the bands are inverted, so it needn't be nearer the real one than the gap without.", "r²SCAN+rVV10 can choose the wrong magnetic order, or give one to a crystal that really has none."], "caution": "Some of these results are doubtful; see the notes after them.", "values": {"formation_energy_eV_per_atom": -1.597, "energy_above_hull_meV_per_atom": 49, "cohesive_energy_eV_per_atom": 4.61, "band_gap_eV": 0.42, "gap_is_direct": false, "least_direct_gap_eV": 0.45, "density_g_per_cm3": 5.33, "volume_Å3_per_atom": 34.26, "magnetic_order": "ferromagnetic", "kind_of_order_is_decided_in_this_method": false, "net_moment_μB_per_formula_unit": 1.0, "formation_energy_with_spin_orbit_eV_per_atom": -1.608, "band_gap_with_spin_orbit_eV": 0.27, "dimensions_of_bonding": 3, "is_polar": false, "nearest_neighbours_Å": {"Pa–Se": 2.8, "Li–Se": 2.91, "Cs–Se": 3.58}, "neighbours": {"Cs": "6 Se (2 at 3.58 and 4 at 3.60 Å)", "Li": "6 Se (4 at 2.91 and 2 at 2.97 Å) [LiSe₆ octahedron, angles 85 to 95°]", "Pa": "6 Se (2 at 2.80, 2 at 2.81 and 2 at 2.83 Å) [PaSe₆ octahedron, angles 84 to 93°]", "Se1": "2 Pa at 2.80 Å, 1 Li at 2.97 Å and 2 Cs at 3.60 Å", "Se2": "2 Pa at 2.81 and 2.83 Å, 1 Li at 2.91 Å and 2 Cs at 3.58 and 3.60 Å"}, "lowest_mixture_of_other_formulas": [{"formula": "CsLiPaSe3", "space_group": "Cmcm", "share_of_atoms": 0.545, "formation_energy_eV_per_atom": -1.65, "structure_is_from": "OQMD"}, {"formula": "CsPaSe3", "space_group": "Pm-3m", "share_of_atoms": 0.455, "formation_energy_eV_per_atom": -1.641, "structure_is_from": "OQMD"}], "energy_above_that_mixture_meV_per_atom": 49}, "structure": {"cell": {"a": 7.233, "b": 12.336, "c": 8.721, "beta": 104.4}, "sites": [["Cs", "4g", 0, 0.1627, 0], ["Li", "2c", 0, 0, 0.5], ["Pa", "4h", 0, 0.3367, 0.5], ["Se", "4i", 0.2901, 0, 0.311], ["Se", "8j", 0.229, 0.173, 0.6807]], "relaxed_in": "r²SCAN+rVV10", "before_relaxation": {"source": "a calculated one from the Alexandria database", "space_group": "C2/m", "cell": {"a": 7.267, "b": 12.676, "c": 8.827, "beta": 104.84}, "sites": [["Cs", "4g", 0, 0.1601, 0], ["Li", "2c", 0, 0, 0.5], ["Pa", "4h", 0, 0.3342, 0.5], ["Se", "4i", 0.2916, 0, 0.3203], ["Se", "8j", 0.2307, 0.1756, 0.6806]]}}, "notes_on_the_results": {"notes": ["Through its 6 Se, Li shares edges with 6 Pa. Through its 6 Se, Pa shares edges with 3 Li and 3 Pa. That count leaves out Cs.", "The magnetic order is undecided, since the lowest states are too close to rank with confidence.", "The band gap is indirect, from the zone-boundary point k = (0, 1, 0) to a point near k = (0.12, 0.39, 0.33). Both edges of the gap belong to the majority spin. The least direct gap within one spin lies at a point near k = (0.07, 0.5, −0.11). r²SCAN puts the filled 5f levels of protactinium too high and the empty ones too low, so the real gap may be much wider than r²SCAN's. Here k is in the reciprocal axes of the conventional cell."]}, "run_times": {"relaxation_and_ground_state": ["The learned potential PET-MAD, first guess at the structure, which DFT may not use (11 atoms): 11 s on 4 vCPUs (AMD EPYC).", "r²SCAN+rVV10 single point, 2 runs (11 atoms, spin-polarised): 99 s (30 k-points, light settings) and 2.6 min (24 k-points) on 4 vCPUs (Intel Xeon).", "r²SCAN+rVV10 single point (22 atoms, 15 k-points, spin-polarised, light settings): 53 s on 16 vCPUs (Intel Xeon).", "r²SCAN+rVV10 relaxation, 2 runs (48 k-points, spin-polarised, 8 steps): 3.2 min (11 atoms) and 12 min (22 atoms) on 16 vCPUs (Intel Xeon).", "r²SCAN+rVV10 single point, 12 runs (spin-polarised): from 10 s (22 atoms, 21 k-points, light settings) to 51 s (22 atoms, 60 k-points) on 16 vCPUs (Intel Xeon), summing to 4.7 min.", "r²SCAN+rVV10 single point, 6 runs (11 atoms, light settings): from 13 s (30 k-points) to 30 s (36 k-points, spin-polarised) on 4 vCPUs (Intel Xeon), summing to 2.3 min.", "r²SCAN+rVV10 relaxation, 2 runs (22 atoms, spin-polarised): 94 s (60 k-points, 5 steps) and 2.1 min (24 k-points, 6 steps) on 16 vCPUs (Intel Xeon).", "r²SCAN+rVV10 single point with band energies, 3 runs (11 atoms, spin-polarised): from 14 s (30 k-points, bands at 21 k-points) to 72 s (100 k-points, bands at 107 k-points) on 16 vCPUs (Intel Xeon), summing to 2.2 min.", "r²SCAN+rVV10+SOC single point with band energies, 2 runs (11 atoms, 30 k-points): 47 s (bands at 21 k-points) and 57 s (with a search for the band edges over many further k-points) on 16 vCPUs (Intel Xeon).", "Together these used 8.1 vCPU-hours."]}}